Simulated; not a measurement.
{"formula": "CaSiO3", "space_group": "P-1", "property": "vacancy", "of": {"defect": "Ca vacancy", "site": ["Ca", "2i", 0.0289, 0.2509, 0.0054], "charge": 0}, "method": {"name": "r²SCAN supercell, relaxed in a fixed cell", "program": "dft", "known_error": "In 25 pure metals the vacancy's energy was 0.3 eV from the measured one on average and up to 1.1 eV off, and five vacancies other than O's in compounds with a gap were 0.2 to 1.1 eV too low; no alloy or metallic compound was checked, and of magnetic compounds only two oxides, whose O vacancies were 0.3 and 0.9 eV too high."}, "notes": ["It is in a supercell of 90 atoms that repeats every 10.2 Å.", "In the compound the chemical potential of Ca is at most its element's, and wherever it is lower, the vacancy costs less by as much.", "Only the neutral defect was calculated, though in a crystal with a gap a charged one may cost less.", "An element's sites are numbered in the order in which the structure lists them.", "The remaining notes are on the crystal's structure and ground state.", "The gap in r²SCAN is typically 20 to 30% too narrow, by our tests."], "caution": "Some of these results are doubtful; see the notes after them.", "values": {"formation_energy_with_its_atom_put_in_its_element_eV": 11.28, "the_same_with_no_atom_moved_eV": 12.05, "element_as": "fcc Ca (space group Fm-3m)", "change_of_net_moment_muB": 2.0}, "structure": {"cell": {"a": 7.075, "b": 7.32, "c": 7.925, "alpha": 103.42, "beta": 95.33, "gamma": 90.05}, "sites": [["Ca", "2i", 0.0289, 0.2509, 0.0054], ["Ca", "2i", 0.2602, 0.9235, 0.6996], ["Ca", "2i", 0.2633, 0.4293, 0.7039], ["Si", "2i", 0.2302, 0.5462, 0.3152], ["Si", "2i", 0.2308, 0.1119, 0.3149], ["Si", "2i", 0.4434, 0.7763, 0.103], ["O", "2i", 0.0346, 0.5634, 0.1983], ["O", "2i", 0.0357, 0.036, 0.1963], ["O", "2i", 0.2348, 0.1266, 0.5183], ["O", "2i", 0.2358, 0.6328, 0.5199], ["O", "2i", 0.2724, 0.3208, 0.2801], ["O", "2i", 0.2998, 0.731, 0.9288], ["O", "2i", 0.3298, 0.2267, 0.9021], ["O", "2i", 0.4063, 0.6293, 0.2296], ["O", "2i", 0.4075, 0.9877, 0.2273]], "relaxed_in": "r²SCAN", "starting_structure": "a measured one from the Crystallography Open Database"}, "ground_state": {"method": "r²SCAN", "program": "dft", "energy_above_hull_meV_per_atom": 0, "magnetic_order": "none"}, "notes_on_the_results": {"notes": ["Of the sites that DFT relaxed, the cheapest is Ca1.", "Relaxing moves the nearest atoms: 7 O by 0.02 to 0.26 Å outwards.", "The crystal's gap in r²SCAN is 5.57 eV, and the vacancy leaves 2.0 empty states about 0.2 eV above the valence band.", "Many real oxides, nitrides and halides trap a hole on one or two anions beside a cation's vacancy, and a functional without exact exchange tends to spread it. So such a vacancy's empty levels may lie much deeper in the gap, and nothing here shows that it is a shallow acceptor.", "A learned potential (PET-OMat) gave DFT its first guesses, and found no other low minimum by pushing the atoms around this vacancy. 12 further starting structures for DFT had a new bond between two of the vacancy's anions. Those gave no clearly lower form. Also relaxed: Ca3 from its first guess, 0.13 eV higher (its largest move is O's 0.37 Å); Ca2 from its first guess, 0.44 eV higher (its largest move is O's 0.32 Å); Ca1 from a starting structure with bonded anions, 2.20 eV higher (its largest move is O's 1.03 Å and its shortest new contact is O–O at 1.56 Å); Ca3 from a starting structure with bonded anions, 2.38 eV higher; Ca3 from a starting structure with bonded anions, 2.59 eV higher; Ca2 from a starting structure with bonded anions, 3.07 eV higher."]}, "run_times": {"this_property": ["The learned potential PET-OMat, relaxations of a supercell with a vacancy (89 atoms, 3 defect positions): 4.4 min on 16 vCPUs (AMD EPYC).", "r²SCAN relaxation in a fixed cell, 31 runs (8 k-points): from 45 s (90 atoms, 5 steps) to 4.6 min (89 atoms, spin-polarised, 8 steps) on 16 vCPUs (AMD EPYC), summing to 55 min.", "r²SCAN single point, 68 runs: from 14 s (30 atoms, 81 k-points) to 3.5 min (89 atoms, 3×3×3 k-mesh, spin-polarised) on 16 vCPUs (AMD EPYC), summing to 89 min.", "r²SCAN single point (30 atoms, 24 k-points): 12 s on 4 vCPUs (AMD EPYC).", "Together these used 40 vCPU-hours.", "Its runs, timed or not, include those on the perfect crystal, but not any shared ones behind its element's energy."]}}